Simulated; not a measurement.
{"formula": "NaTlCe2Te4", "space_group": "P2/m", "property": "effective masses", "method": {"name": "r²SCAN+rVV10 without spin–orbit coupling or phonons, as the bare bands' conductivity masses, averaged over each edge's carriers at 300 K", "program": "The DFT code and BoltzTraP2 26.3.1"}, "notes": ["A carrier's mass is the harmonic mean over directions.", "The distance to the next band is the least at one k-point, among the states within 0.1 eV of the edge.", "A density-of-states mass is that of one band with both spins which would hold as many carriers.", "Spin–orbit coupling on its heavy atoms can change the masses markedly.", "The moments are held in their order, which a real crystal may have lost at 300 K. Another order, even of nearly the same energy, can halve or double a heavy mass.", "Values are capped at 50 mₑ. A heavier mass is only rough, and the interpolation's noise can make it far too light.", "Coordinates of k are in the reciprocal axes of the conventional cell.", "The remaining notes are on the crystal's structure and ground state.", "r²SCAN leaves the 4f electron of trivalent Ce at the Fermi level, which can make an insulator a metal. A partly filled 4f shell has several states in r²SCAN, and a calculation can end in one that is up to 0.1 eV per atom above the lowest.", "The ground state leaves out spin–orbit coupling, which may narrow or close its gap.", "r²SCAN+rVV10 can choose the wrong magnetic order, or give one to a crystal that really has none."], "caution": "Some of these results are doubtful; see the notes after them.", "structure": {"cell": {"a": 7.966, "b": 4.591, "c": 8.195, "beta": 108.94}, "sites": [["Na", "1a", 0, 0, 0], ["Tl", "1e", 0.5, 0.5, 0], ["Ce", "1f", 0, 0.5, 0.5], ["Ce", "1g", 0.5, 0, 0.5], ["Te", "2m", 0.2408, 0, 0.7294], ["Te", "2n", 0.2525, 0.5, 0.2667]], "relaxed_in": "r²SCAN+rVV10", "starting_structure": "a calculated one from the Alexandria database"}, "values": {"electron_mass_mₑ": 21, "electron_masses_by_direction_mₑ": {"along b": 14, "at 19° from a": 19, "at 19° from the normal to the ab plane": 47}, "electron_density_of_states_mass_mₑ": 12, "effective_density_of_conduction_states_at_300_K_per_cm3": 9.9e+20, "conduction_bottom_at": "zone-boundary point k = (0, 0.5, 0.5)", "distance_to_the_next_conduction_band_of_its_spin_eV": 0.0, "distance_to_the_conduction_bottom_of_the_other_spin_eV": 0.35, "hole_mass_mₑ": "over 50", "hole_masses_by_direction_mₑ": {"along b": "over 50", "along a": "over 50", "normal to the ab plane": "over 50"}, "hole_density_of_states_mass_mₑ": 17, "effective_density_of_valence_states_at_300_K_per_cm3": 1.8e+21, "valence_top_at": "zone-boundary point k = (0, 0.5, 0)", "distance_to_the_next_valence_band_of_its_spin_eV": 0.16, "distance_to_the_valence_top_of_the_other_spin_eV": 0.21}, "ground_state": {"method": "r²SCAN+rVV10", "program": "dft", "energy_above_hull_meV_per_atom": 12, "magnetic_order": "ferromagnetic", "kind_of_order_is_decided_in_this_method": false}, "notes_on_the_results": {"notes": ["Two bands of one spin meet at the conduction bottom, to within 5 meV.", "The valence band comes within 0.02 eV of its top at the zone-boundary point k = (0, 0.5, 0.5) too.", "Holes, whose edge lies at the zone-boundary point k = (0, 0.5, 0): 61 mₑ along b, 660 along a and 2800 normal to the ab plane, with a harmonic mean of 170. Their band comes within 0.02 eV of that edge at the zone-boundary point k = (0, 0.5, 0.5), where the gap counts as direct. Their density-of-states mass, that of one band with both spins which would hold as many carriers as all their valleys do, is 17.4 mₑ. At the edge's own wavevector, the next band of its spin lies 0.17 eV lower. Among the states within 0.1 eV of the edge, that vertical distance falls to about 0.16 eV. The other spin's edge lies about 0.21 eV lower.", "HSE06 puts the conduction bottom at zone-boundary point k = (0.5, 0.5, −0.5), so the electrons' masses may differ from these.", "HSE06 puts the valence top at zone-boundary point k = (0, 0, 0.5), so the holes' masses may differ from these.", "The gap of these bands, 0.81 eV, is well under HSE06's, 1.36, so their edges may be other states than the real ones, or have other shapes.", "The conduction band may be cerium's 4f, which r²SCAN misplaces.", "The remaining notes are on the crystal's structure and ground state.", "The magnetic order is undecided, since the states that were compared may fill their orbitals differently.", "Beside the open 4f shell of trivalent Ce, the gap in r²SCAN+rVV10 usually opens at the 4f levels, and one of this size was typically a third of HSE06's in our tests."], "on_the_method": {"known_error": "We have no test on magnets or on bands as narrow as its electrons' and holes', whose masses depend strongly on the functional, and whose real carriers often hop as small polarons."}}, "run_times": {"this_property": ["r²SCAN+rVV10 single point with band energies, 6 runs (8 atoms, 128 k-points, spin-polarised): from 3.9 min (bands at 63 k-points) to 5.8 min (bands at 320 k-points) on 16 vCPUs (Intel Xeon), summing to 28 min.", "BoltzTraP2, band interpolation and Boltzmann transport (8 atoms, 14 bands, 526 irreducible k-points): 36 s on 4 vCPUs (AMD EPYC).", "Together these used 7.4 vCPU-hours."]}}